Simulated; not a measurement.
{"material": "amorphous SnO₂", "defect": "interstitial O", "method": "These results are calculated by density functional theory, in the hybrid HSE06 unless a key names another functional. The film is modelled by 6 periodic cells, with no surface, which were chosen from 8 for a low energy and a wide gap. First the learned potential PET-MAD-S 1.6 quenched them from the melt at about 60 K/ps, with springs to keep hot anions from pairing. r²SCAN then aged each by keeping whichever of over 100 local disturbances lowered it, and r²SCAN+rVV10 relaxed it to zero stress. Plain r²SCAN then relaxed its atoms once more. Each site is a random hollow of a cell. The film only relaxes about the defect, and isn't melted or annealed with it. The search can move the defect by a bond or more, and to another place at each charge. Our plane-wave PAW DFT code relaxed each charge at fixed volume and spin, first in r²SCAN (500 eV) from distorted starts and from the neighbouring charges' structures, and then in HSE06 (450 eV) from the best of those, at the k-point (¼, ¼, ¼), with Γ too for the band edges. Spin–orbit coupling and zero-point motion are left out. Charged cells have Kumagai and Oba's correction, and vertical levels that of Gake et al., both in our own code, with the film's dielectric constants from perturbation theory in r²SCAN, at Γ in one to three of its cells.", "known_error": "In our tests, mostly on vacancies, H and main-group guests in oxides and nitrides, a site's thermodynamic level in HSE06 moved by 0.05 eV in VASP at the same structures (root mean square), by 0.2 in a cell four times as large, and by 0.2 with 60% more starts, which moved a mean of six sites by 0.1. Most hardly moved, and a few by 1 eV or more. Those starts moved HSE06's vertical levels by 0.4 eV, and formation energies in both HSE06 and r²SCAN by 0.2, apart from two sites in Si₃N₄. Where we compared them, HSE06's gaps of such cells lay from about 1.5 eV under measured ones (SiO₂ and AlN) to about 1 over (Nb₂O₅), so whether a level near an edge is in a real film's gap isn't settled.", "check_against_measurements": "In HSE06, eleven vertical levels in amorphous oxides were 0.9 eV from measured absorption, photoemission and detrapping energies (root mean square), which misses our bar of 0.6, though an absorption also has the attraction that these leave out. The error in a change was 1.2 eV, against 2.1 for predicting none. HSE06's thermodynamic levels in two silicate glasses failed against redox potentials in melts: under 80% of pairs were in order, and changes were worse than predicting none. A melt compensates each charge and these cells don't, and the errors follow the defect's charge, by about 1 eV for each unit.", "definitions": "A level is the Fermi level at which two relaxed charges are equal in energy, whatever barrier lies between them. A vertical level keeps the atoms of its first charge, and has no attraction between electron and hole. Each method's edges are its own highest filled and lowest empty levels of the same cell with nothing added. They can be tail states, and they and the film's own traps can lie on the miscoordinated atoms that a fast quench leaves. U is the level at which a charge gains an electron less that at which it loses one. It is given only at sites where every carrier is on or beside the defect, so its mean needn't be the difference of the mean levels. A carrier counts as spread if under about half of it lies in a sphere of 15 atoms' volume. So small a cell can't hold a shallow, hydrogen-like state. A state with no unpaired electron is spin-restricted. Each method has its own state of each charge, which is the lowest that it found, except that one with a spread carrier has to be 0.7 eV lower to count, and one with a carrier trapped elsewhere 0.5 eV. Charges that weren't tried can be lower, as the film itself can trap further carriers. A bond is any contact within 0.45 Å of the covalent radii's sum that no third atom bridges at over 80°. Formation energies have the Fermi level at the method's own valence edge, and exchange atoms with O₂ molecules. They leave out what the glass itself gained, where undoing the defect shows a gain. An atom's spin or share is that in its Voronoi cell.", "charges_tried": ["+1", "0", "−1", "−2"], "site": "5 of 6", "place_angstrom": [2.09, 8.97, 7.33], "the_host_cells_atoms_by_number_of_bonds_in_r2scan": {"O": {"2": 4, "3": 64, "4": 2}, "Sn": {"5": 5, "6": 27, "7": 3}}, "structure_before_relaxing_made_from_the_r2scan_host": {"lattice_angstrom": [[10.999, 0.039, -0.393], [0.041, 11.011, -0.173], [-0.396, -0.174, 11.246]], "positions_angstrom": {"O1": [5.16, 1.58, 5.37], "O2": [10.56, 9.31, 7.0], "O3": [10.29, 1.19, 9.83], "O4": [6.79, 6.01, 6.12], "O5": [5.64, 6.59, 3.9], "O6": [10.06, 11.08, 2.39], "O7": [3.19, 2.37, 7.11], "O8": [4.18, -0.29, 0.01], "O9": [5.4, 4.5, 10.66], "O10": [1.7, 9.64, 9.45], "O11": [12.05, 3.11, 1.48], "O12": [3.47, 4.23, 0.75], "O13": [0.71, -0.47, 5.61], "O14": [5.01, 7.01, 1.04], "O15": [10.18, 3.04, 3.73], "O16": [3.31, -0.36, 6.26], "O17": [2.47, 1.65, 10.65], "O18": [0.28, 3.88, 10.77], "O19": [10.92, 8.22, 2.92], "O20": [6.05, 0.03, 3.62], "O21": [4.63, 1.61, 9.23], "O22": [2.58, 7.55, 3.49], "O23": [3.5, 5.84, 5.89], "O24": [7.61, 5.75, 9.21], "O25": [5.0, 4.12, 6.96], "O26": [7.13, 2.93, 7.79], "O27": [7.72, 1.89, 2.9], "O28": [1.8, 4.01, 5.3], "O29": [8.83, 4.14, 5.63], "O30": [1.65, 6.18, 11.36], "O31": [4.66, 9.42, 1.79], "O32": [8.1, 6.83, 0.45], "O33": [9.49, 3.71, 8.27], "O34": [7.95, 8.96, 8.23], "O35": [3.22, 4.44, 9.3], "O36": [4.24, 3.69, 3.84], "O37": [2.08, 5.08, 2.97], "O38": [7.77, 4.01, 1.56], "O39": [9.13, 8.02, 5.48], "O40": [1.6, 7.79, 5.93], "O41": [6.19, 11.22, 7.11], "O42": [0.93, 4.31, 7.7], "O43": [1.56, 1.57, 4.4], "O44": [6.83, 9.16, 5.61], "O45": [9.15, 0.39, 7.73], "O46": [7.7, 10.98, 0.9], "O47": [7.83, 8.57, 2.98], "O48": [0.97, 6.83, 8.59], "O49": [8.4, 6.04, 3.49], "O50": [4.33, 9.01, 4.5], "O51": [-0.01, 5.86, 5.43], "O52": [10.19, 6.53, 10.22], "O53": [1.21, 0.37, 1.1], "O54": [1.89, 8.91, 0.87], "O55": [4.59, 9.71, 8.84], "O56": [9.59, 6.15, 7.47], "O57": [-0.06, 1.91, 6.45], "O58": [7.27, 0.79, 9.9], "O59": [8.19, 2.99, 10.65], "O60": [1.47, 0.69, 8.34], "O61": [5.68, 2.21, 1.03], "O62": [6.97, 8.93, -0.85], "O63": [1.99, 10.18, 3.09], "O64": [9.65, 8.79, 0.7], "O65": [3.67, 1.5, 2.64], "O66": [10.3, 5.55, 1.67], "O67": [3.43, 7.5, 10.03], "O68": [6.59, 3.73, 4.27], "O69": [8.82, 11.02, 4.71], "O70": [10.29, 9.07, 9.7], "Sn71": [8.4, 3.98, 3.48], "Sn72": [6.51, 10.19, 8.89], "Sn73": [2.29, 9.3, 4.84], "Sn74": [1.85, 6.11, 4.68], "Sn75": [5.34, 10.54, 5.31], "Sn76": [7.97, 4.87, 7.37], "Sn77": [5.09, 8.84, -0.18], "Sn78": [0.31, 9.62, 1.94], "Sn79": [-0.17, 5.15, 9.22], "Sn80": [7.42, 7.38, 4.67], "Sn81": [8.59, 1.99, 8.88], "Sn82": [2.4, 3.07, 3.42], "Sn83": [10.82, 3.91, 5.6], "Sn84": [-0.12, -0.47, 9.06], "Sn85": [3.07, -0.22, 1.71], "Sn86": [10.83, 7.4, 6.47], "Sn87": [3.59, 5.68, 10.91], "Sn88": [5.25, 4.98, 5.13], "Sn89": [5.58, 2.09, 3.35], "Sn90": [7.99, 10.62, 2.82], "Sn91": [7.33, 4.84, 11.03], "Sn92": [1.1, 7.9, 10.33], "Sn93": [2.93, 4.38, 7.31], "Sn94": [3.11, 0.05, 9.41], "Sn95": [8.58, 7.84, 10.12], "Sn96": [8.66, 9.8, 6.38], "Sn97": [4.52, 3.03, -0.44], "Sn98": [9.34, 7.26, 2.1], "Sn99": [-0.47, 0.97, 4.65], "Sn100": [4.43, 7.76, 2.85], "Sn101": [1.85, 1.08, 6.4], "Sn102": [1.06, 2.13, 0.14], "Sn103": [5.31, 2.14, 7.32], "Sn104": [7.63, 1.91, 0.76], "Sn105": [12.01, 5.13, 0.87], "O106": [2.09, 8.97, 7.33]}}, "gap_in_hse06_ev": 2.3, "gap_in_r2scan_ev": 1.23, "levels": [{"charges": "+1/0", "above_valence_edge_in_hse06_ev": 1.99, "below_conduction_edge_in_hse06_ev": 0.31, "above_valence_edge_in_r2scan_ev": 1.11}, {"charges": "0/−1", "above_valence_edge_in_hse06_ev": 2.81, "below_conduction_edge_in_hse06_ev": -0.51, "above_valence_edge_in_r2scan_ev": 1.74, "notes_on_hse06": ["Here it lies above the conduction edge, so charge −1 is at best metastable."]}, {"charges": "−1/−2", "above_valence_edge_in_hse06_ev": 1.83, "below_conduction_edge_in_hse06_ev": 0.47, "above_valence_edge_in_r2scan_ev": 1.03, "notes_on_hse06": ["Here neither charge is the lowest anywhere in the gap."]}, {"charges": "0/−2", "above_valence_edge_in_hse06_ev": 2.32, "below_conduction_edge_in_hse06_ev": -0.02, "above_valence_edge_in_r2scan_ev": 1.38, "notes_on_hse06": ["Here it lies above the conduction edge, so charge −2 is at best metastable."]}], "vertical_levels": [{"from_charge": "0", "to_charge": "+1", "above_valence_edge_in_hse06_ev": 0.4, "below_conduction_edge_in_hse06_ev": 1.9}, {"from_charge": "−2", "to_charge": "−1", "above_valence_edge_in_hse06_ev": 0.43, "below_conduction_edge_in_hse06_ev": 1.87}], "u_by_charge_in_hse06_ev": {"0": 0.82, "−1": -0.98}, "states_in_hse06": [{"charge": "+1", "unpaired_electrons": 1, "carriers": "on or beside the defect", "lowest_of_the_charges_tried_at_fermi_levels": "below 1.99 eV", "formation_energy_in_hse06_ev": -1.05, "formation_energy_in_r2scan_ev": -0.27, "correction_included_in_hse06_ev": 0.14, "bonds_of_the_added_O": "O at 1.29, Sn at 2.15 Å", "O_atoms_that_moved_over_1.2_angstrom_and_may_have_moved_the_defect": 1, "new_bonds_between_anions": ["O23–O106 at 1.29 Å"], "atoms_with_most_spin": [{"atom": "O106", "spin": 0.52}, {"atom": "O23", "spin": 0.48, "from_the_added_atom_angstrom": 1.3, "bonds": "O at 1.29, Sn at 2.20 Å"}], "unpaired_electrons_tried_in_either_method": [1, 3], "starts": {"HSE06": 1, "r²SCAN": 27}, "largest_force_ev_per_angstrom": 0.039, "relaxed_positions_of_atoms_that_moved_over_0.15_angstrom": {"O7": [3.19, 2.24, 7.26], "O23": [3.91, 6.48, 5.88], "O25": [4.83, 4.1, 6.82], "O28": [1.93, 3.94, 5.53], "O30": [1.64, 6.17, 11.16], "O37": [2.1, 5.11, 3.12], "O38": [8.02, 4.02, 1.53], "O40": [1.4, 7.77, 5.63], "O54": [1.75, 8.81, 0.87], "O59": [8.04, 2.95, 10.58], "O66": [10.83, 5.95, 1.84], "O67": [3.55, 7.52, 9.94], "Sn74": [0.96, 6.6, 3.9], "Sn82": [2.4, 3.14, 3.61], "Sn92": [0.94, 7.92, 10.32], "Sn93": [2.83, 4.23, 7.4], "Sn105": [12.37, 5.04, 0.83], "O106": [3.21, 6.29, 6.94]}}, {"charge": "0", "unpaired_electrons": 0, "carriers": "on or beside the defect", "lowest_of_the_charges_tried_at_fermi_levels": "above 1.99 eV", "formation_energy_in_hse06_ev": 0.94, "formation_energy_in_r2scan_ev": 0.84, "bonds_of_the_added_O": "O at 1.43, Sn at 2.00 Å", "O_atoms_that_moved_over_1.2_angstrom_and_may_have_moved_the_defect": 1, "new_bonds_between_anions": ["O23–O106 at 1.43 Å"], "other_minima": [{"uncorrected_energy_over_this_in_hse06_ev": 0.18, "unpaired_electrons": 0}], "unpaired_electrons_tried_in_either_method": [0, 2], "starts": {"HSE06": 2, "r²SCAN": 29}, "largest_force_ev_per_angstrom": 0.04, "relaxed_positions_of_atoms_that_moved_over_0.15_angstrom": {"O5": [5.76, 6.62, 3.78], "O7": [3.19, 2.3, 7.26], "O22": [2.56, 7.7, 3.27], "O23": [3.59, 6.13, 5.43], "O25": [4.9, 4.09, 6.83], "O28": [1.89, 3.85, 5.51], "O30": [1.64, 6.18, 11.18], "O38": [8.02, 4.02, 1.53], "O40": [1.4, 7.81, 5.62], "O42": [0.85, 4.24, 7.81], "O59": [8.05, 2.95, 10.59], "O66": [10.87, 5.94, 1.86], "Sn74": [1.06, 6.58, 3.93], "Sn82": [2.41, 3.13, 3.61], "Sn105": [12.38, 5.04, 0.83], "O106": [3.25, 6.21, 6.82]}}, {"charge": "−1", "unpaired_electrons": 1, "carriers": "on or beside the defect", "formation_energy_in_hse06_ev": 3.75, "formation_energy_in_r2scan_ev": 2.58, "correction_included_in_hse06_ev": 0.07, "bonds_of_the_added_O": "Sn at 1.99, Sn at 2.44 Å", "O_atoms_that_moved_over_1.2_angstrom_and_may_have_moved_the_defect": 1, "atoms_with_most_spin": [{"atom": "O106", "spin": 0.88}], "other_minima": [{"uncorrected_energy_over_this_in_hse06_ev": 0.51, "unpaired_electrons": 1}], "unpaired_electrons_tried_in_either_method": [1], "starts": {"HSE06": 2, "r²SCAN": 33}, "largest_force_ev_per_angstrom": 0.025, "relaxed_positions_of_atoms_that_moved_over_0.15_angstrom": {"O5": [6.0, 6.56, 3.66], "O8": [4.22, -0.47, 0.02], "O14": [4.88, 6.89, 1.21], "O19": [10.83, 8.36, 2.92], "O22": [2.4, 7.64, 3.42], "O23": [3.91, 6.22, 4.87], "O25": [4.86, 4.12, 6.76], "O28": [1.98, 4.09, 5.46], "O31": [4.56, 9.27, 1.93], "O35": [3.28, 4.27, 9.41], "O36": [4.35, 3.63, 3.7], "O40": [1.49, 7.91, 5.86], "O42": [0.86, 4.19, 7.83], "O49": [8.62, 6.05, 3.51], "O55": [4.52, 9.79, 8.57], "O66": [10.41, 5.64, 1.51], "O67": [3.72, 7.42, 10.04], "Sn74": [1.94, 6.16, 4.8], "Sn77": [5.14, 8.67, 0.08], "Sn88": [5.39, 4.96, 4.98], "Sn92": [0.9, 7.91, 10.36], "Sn93": [2.88, 4.28, 7.45], "Sn100": [4.37, 7.56, 3.09], "O106": [2.91, 6.22, 7.04]}}, {"charge": "−2", "unpaired_electrons": 0, "formation_energy_in_hse06_ev": 5.57, "formation_energy_in_r2scan_ev": 3.61, "correction_included_in_hse06_ev": 0.33, "bonds_of_the_added_O": "Sn at 2.00, Sn at 2.09, Sn at 2.24 Å", "O_atoms_that_moved_over_1.2_angstrom_and_may_have_moved_the_defect": 2, "other_minima": [{"uncorrected_energy_over_this_in_hse06_ev": 0.11, "unpaired_electrons": 0}], "unpaired_electrons_tried_in_either_method": [0], "starts": {"HSE06": 3, "r²SCAN": 18}, "largest_force_ev_per_angstrom": 0.036, "relaxed_positions_of_atoms_that_moved_over_0.15_angstrom": {"O1": [5.36, 1.49, 5.38], "O5": [5.93, 6.78, 3.9], "O16": [3.3, -0.25, 6.08], "O19": [10.81, 8.19, 2.78], "O22": [2.36, 7.74, 3.48], "O23": [3.81, 5.75, 3.7], "O31": [4.49, 9.27, 1.89], "O32": [7.95, 6.92, 0.38], "O36": [4.14, 3.35, 4.03], "O37": [1.5, 5.02, 3.08], "O49": [8.55, 6.03, 3.48], "O51": [0.14, 5.91, 5.47], "O55": [4.53, 9.78, 8.59], "O63": [1.86, 10.27, 3.05], "O66": [10.01, 5.54, 1.22], "O68": [6.47, 3.85, 4.15], "Sn74": [2.03, 6.16, 4.71], "Sn77": [5.07, 8.71, 0.0], "Sn80": [7.57, 7.39, 4.7], "Sn88": [5.16, 5.11, 5.04], "Sn100": [4.34, 7.58, 2.99], "Sn105": [11.85, 5.12, 0.83], "O106": [3.45, 5.94, 6.23]}}]}